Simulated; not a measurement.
{"formula": "C10H8N6", "space_group": "P2_1", "property": "band gap under pressure", "method": {"name": "r²SCAN+rVV10, from cells of slightly less and more volume with the shape and atoms relaxed, at 0 K", "program": "dft", "known_error": "In our tests of r²SCAN on nine mostly stiff crystals without moments, the gap's dE/d ln V was on average 1.0 eV from the measured one and its dE/dP 7 meV per GPa, though a soft crystal's error per GPa can be many times that."}, "notes": ["Its molecules, chains or layers are only weakly bound to one another, so the modulus, and any slope per GPa, is rough.", "The remaining notes are on the crystal's structure and ground state.", "In a crystal of molecules, the gap in r²SCAN+rVV10 was typically 35 to 45% narrower than by G₀W₀ in our tests."], "structure": {"cell": {"a": 3.586, "b": 16.303, "c": 7.693, "beta": 96.97}, "sites": [["C", "2a", 0.0444, 0, 0.4845], ["C", "2a", 0.0848, 0.5551, 0.6582], ["C", "2a", 0.0923, 0.5307, 0.8327], ["C", "2a", 0.205, 0.634, 0.6204], ["C", "2a", 0.2132, 0.5844, 0.9669], ["C", "2a", 0.3239, 0.6884, 0.7537], ["C", "2a", 0.3249, 0.6633, 0.9267], ["C", "2a", 0.3621, 0.8001, 0.0704], ["C", "2a", 0.3459, 0.2674, 0.6777], ["C", "2a", 0.3742, 0.1969, 0.7738], ["H", "2a", 0.0039, 0.4696, 0.8656], ["H", "2a", 0.2093, 0.6523, 0.4853], ["H", "2a", 0.2138, 0.5654, 0.1019], ["H", "2a", 0.2127, 0.8332, 0.9617], ["H", "2a", 0.3027, 0.8971, 0.3593], ["H", "2a", 0.217, 0.2766, 0.5448], ["H", "2a", 0.2763, 0.1351, 0.7463], ["H", "2a", 0.4167, 0.7495, 0.7237], ["N", "2a", 0.0145, 0.0117, 0.6534], ["N", "2a", 0.1654, 0.9449, 0.7376], ["N", "2a", 0.2114, 0.9273, 0.4687], ["N", "2a", 0.2854, 0.8938, 0.6283], ["N", "2a", 0.4401, 0.7184, 0.0651], ["N", "2a", 0.4876, 0.8312, 0.2246]], "relaxed_in": "r²SCAN+rVV10", "starting_structure": "a measured one from the Crystallography Open Database"}, "values": {"gap_slope_with_pressure_meV_per_GPa": -117, "gap_slope_with_log_volume_eV": 1.78, "least_direct_gap_slope_with_log_volume_eV": 1.14, "hydrostatic_bulk_modulus_GPa": 15.2}, "ground_state": {"method": "r²SCAN+rVV10", "program": "dft", "energy_above_hull_meV_per_atom": 249, "band_gap_eV": 3.2, "magnetic_order": "none"}, "notes_on_the_results": {"notes": ["With 2% less and more volume (steps of 0.02 in ln V), and the shape and atoms relaxed, the pressure changes by +0.33 and −0.28 GPa, which is a bulk modulus of 15.2 GPa. Each 1% of volume changes a by 0.56%, b by 0.21% and c by 0.26%, and the angles too.", "The r²SCAN+rVV10 gap changes by −38 meV when squeezed and by +34 meV when stretched, so dE/d ln V is 1.78 eV and dE/dP is −116.9 meV per GPa.", "The least direct gap changes by −23 meV when squeezed and by +23 meV when stretched, so its dE/d ln V is 1.14 eV and its dE/dP is −74.9 meV per GPa.", "The remaining notes are on the crystal's structure and ground state.", "Its volume ends 6% smaller than in the measured structure from which it began. The calculation leaves out thermal and zero-point expansion."]}, "run_times": {"this_property": ["r²SCAN+rVV10 relaxation in a fixed cell, 9 runs (48 atoms, 108 k-points): from 51 s (1 step) to 4.6 min (9 steps) on 16 vCPUs (Intel Xeon), summing to 21 min.", "r²SCAN+rVV10 single point with band energies, 3 runs (48 atoms, 20 k-points, bands at 60 k-points): 33 to 44 s each on 16 vCPUs (Intel Xeon), summing to 1.9 min.", "Together these used 6.2 vCPU-hours."]}}